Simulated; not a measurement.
{"formula": "CuNiF4", "space_group": "Cmmm", "property": "orbital make-up of the electronic states", "method": {"name": "r²SCAN+U (U = 3 eV on Cu and 2.4 eV on Ni), with Löwdin's projections of the states", "program": "our DFT code", "known_error": "In our tests on eleven compounds of Cr to Ni, VASP's U, which acts on other orbitals than our DFT code's, gave the d states 1 to 9 points more of the valence edge, in one made the lowest empty state another band's, and moved the d states' centre up by up to 0.4 eV and the anion's p down by up to 0.6 in the five where those were compared, while another choice of orbitals often changes a share by 10 to 60% of itself."}, "notes": ["Our DFT code projects the states on free atoms' orbitals, made orthogonal by Löwdin's method, and our own script averages over energy, so counts and shares are approximate.", "A shell's centre is the mean energy of the middle 80% of its filled states, over all its element's atoms, and its marks are the means around their 10% and 90% points. Its count includes its share of the bonds, so a formally empty shell has one too.", "What a shell has below the lowest energy that is counted, as in the 2s bands of N, O and F, is left out, so its count can be short.", "Energies are from the valence-band top, and states are counted down to −12 eV. A shell may have gaps between its marks, so its centre is a mean and needn't be a level. Weight in a distant band can pull a mark far out, and the centre too.", "The U lowers the filled states of the shell that it acts on and raises the empty ones, so these figures depend on its size.", "The shares of the highest filled and the lowest empty state are means over any states that are degenerate with them. Those within 0.3 eV can differ, since a flatter band nearby can outweigh that state.", "The rest of the states lies in shells that aren't named, such as most elements' outer s, or in no orbital, as between the atoms. Most metals' empty p shells aren't projected on, so their neighbours' counts and shares take in part of that weight.", "The remaining notes are on the crystal's structure and ground state.", "In our tests on five chlorides and bromides, the gap in r²SCAN with a U was up to 1.5 eV too narrow. We have tested no fluoride, whose gap may be several eV too narrow.", "r²SCAN+U can choose the wrong magnetic order, or give one to a crystal that really has none.", "Where Cu is beyond divalent, the gap and the moments can be false: r²SCAN with a U gave both to LaCuO₃, whose films are paramagnetic metals (Wang et al., arXiv:2504.07369, 2025)."], "caution": "The crystal's structure or ground state is in some doubt; see the notes after the results.", "values": {"filled_shells": {"Cu 3d": {"electrons_per_atom": 9.1, "centre_eV": -3.3, "lower_mark_eV": -5.7, "upper_mark_eV": -1.2}, "Ni 3d": {"electrons_per_atom": 8.1, "centre_eV": -2.35, "lower_mark_eV": -5.5, "upper_mark_eV": -0.9}, "F 2p": {"electrons_per_atom": 5.7, "centre_eV": -3.77, "lower_mark_eV": -5.9, "upper_mark_eV": -1.5}}, "shares_within_0.3_eV_of_the_valence_band_top_percent": {"F 2p": 45, "Cu 3d": 45, "Ni 3d": 8, "the rest": 1}, "shares_within_0.3_eV_of_the_conduction_band_bottom_percent": {"Cu 3d": 83, "F 2p": 11, "the rest": 5}, "shares_of_the_highest_filled_state_percent": {"Cu 3d": 48, "F 2p": 46, "Ni 3d": 5, "the rest": 1}, "shares_of_the_lowest_empty_state_percent": {"Cu 3d": 85, "F 2p": 6, "the rest": 8}, "other_spins_edge_below_the_valence_band_top_eV": 0.32, "other_spins_edge_above_the_conduction_band_bottom_eV": 2.05, "top_and_bottom_have_opposite_spins": false}, "structure": {"cell": {"a": 6.387, "b": 6.599, "c": 3.166}, "sites": [["Cu", "2a", 0, 0, 0], ["Ni", "2c", 0.5, 0, 0.5], ["F", "4g", 0.2984, 0, 0], ["F", "4j", 0, 0.2027, 0.5]], "relaxed_in": "r²SCAN+U (U = 3 eV on Cu and 2.4 eV on Ni)", "starting_structure": "a calculated one from the Open Quantum Materials Database"}, "ground_state": {"method": "r²SCAN+U", "program": "our DFT code", "energy_above_hull_meV_per_atom": 18, "magnetic_order": "ferrimagnetic"}, "notes_on_the_results": {"notes": ["The remaining notes are on the crystal's structure and ground state.", "Another structure of this formula, one built by analogy with a form of LiCoF₄, in space group P2_1/c, lies 17 meV per atom below the crystal.", "The electrons with a U may settle in several states, and this is the lowest that a search found in this cell."]}, "run_times": {"this_property": ["Our DFT code, r²SCAN+U single point with density of states (6 atoms, 288 k-points, 2,592-point k-mesh for the density of states, spin-polarised): 17 s on 16 vCPUs (Intel Xeon)."]}}